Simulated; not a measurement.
{"material": "amorphous SiO₂/largely crystalline HfO₂ with an oxide layer of 75% Sr and 25% Ho", "family": "dipole layers between amorphous silica and largely crystalline hafnia", "design": {"dopant": "Sr", "codopant": "Ho", "share": 25}, "added_cations_1e14_per_cm2": {"Ho": 1.81, "Sr": 5.44}, "method": "Learned potentials made this structure. NEP89 quenched the two films, and PET-MAD relaxed them, and then, with every mass set to 25 u, melted the middle of the stack at 5000 K, held it at 3200 K for 4.5 ps, cooled it to 1400 K in 9 ps and then to 100 K, and relaxed it. r²SCAN in our DFT code at 500 eV (PAW, Γ point, dipole correction) then relaxed it for up to 12 steps, towards 0.12 eV/Å. Atoms tagged 0 stayed where the potentials put them, and those tagged 2 moved as one body. The undoped stacks' and crystalline oxides' values were calculated beforehand in our DFT code, with the same PAW files. A threshold shift is the vacuum step of a blank, which is the same stack with a layer of HfO₂, less this stack's. The learned potential is poor for open 4f shells, so it melted Y in place of Ho, and only the DFT relaxation tells the two apart. There Ho is trivalent, with its 4f electrons held in the core, so their levels are left out of the gap.", "check_against_measurements": "This method missed its check: for six elements, differences between mean shifts were 0.32 V off, where 0.25 was allowed and predicting no change gives 0.44. That supports a large change's direction, and not its size. The other quantities are unchecked. No measured shift was compared for Ho. Measured with Sr alone, in other stacks: the most negative of five caps of unknown dose (Kirsch et al., Applied Physics Letters, 2008), whose shifts were 0.25 to 0.6 V in size (Sivasubramani et al., VLSI Symposium 2007).", "limits": "There is no silicon channel, gate metal or fixed charge, and the layer was put at the interface by hand. The potentials have no explicit long-range electrostatics. PET-MAD's energies favour large dipoles more than r²SCAN's do, so it probably exaggerates differences between layers. The slab's free faces can set its gap. The melt's height is fixed by an assumed volume for each oxide, which the added thickness mostly repeats.", "note": "This is one small glass. Its step scatters from glass to glass by 0.6 to 1.2 V, depending on the layer, so only the mean of many is a prediction. A state's shares are as our DFT code divides it among the atoms, and another division would give other shares.", "caution": "Some of these results are doubtful; see the notes after them.", "zero_of_the_shifts": "The blank only adds HfO₂ to HfO₂, which should shift nothing, yet its vacuum step lies 0.26 ± 0.05 V from that of the stack with no layer, for an unknown cause. So the zero of these shifts is unsure by about that much, and those from the blank were mostly more negative than the measured ones.", "threshold_shift_of_all_cells_V": {"mean": -0.954, "standard_error": 0.081, "cells": 128, "mean_from_the_stack_with_no_layer": -0.689}, "r2SCAN": {"vacuum_step_hafnia_less_silica_eV": -0.13, "slab_gap_eV": 3.879, "highest_filled_state_shares": {"O": 0.93, "Si": 0.0, "Hf": 0.05, "Ho": 0.0, "Sr": 0.03}, "lowest_empty_state_shares": {"O": 0.67, "Si": 0.2, "Hf": 0.02, "Ho": 0.0, "Sr": 0.1}, "threshold_shift_V": -1.364, "largest_force_left_eV_per_angstrom": 0.122, "dopants": {"Ho": {"effective_coordination_number": 6.03, "oxygen_bond_angstrom": 2.291, "share_of_its_oxygens_on_Si": 0.23, "share_of_its_oxygens_on_Hf": 0.85}, "Sr": {"effective_coordination_number": 4.56, "oxygen_bond_angstrom": 2.486, "share_of_its_oxygens_on_Si": 0.68, "share_of_its_oxygens_on_Hf": 0.42}}, "Si_O_Si_bridges": 41, "oxygens_on_one_Si": 14, "O_O_bonds": 0}, "HSE06_on_that_structure": {"vacuum_step_hafnia_less_silica_eV": -0.221, "slab_gap_eV": 4.875}, "structure_from_the_learned_potentials": {"cell_angstrom": [10.5, 10.5, 29.0], "elements": "O Si Si O O Si Si O O Si O O Si O O O O O Si O O O O O O O O O Si O O Si O O O Si Si O O O Si O O O Si O O Si O O Si Si Si O Si O O O O Si O O Si Si Si O Si Si O O O O Hf Hf O Hf Hf O O O Hf Hf O O O O O O O O O O Hf O O O Hf Hf Hf O O O O O O Hf O Hf O O O O O O O O O Hf Hf Hf O O O Hf O O O Hf O O Hf Hf Hf O O Hf O O Hf O O Hf O Hf Ho Ho O O O Sr Sr Sr O O Sr O Sr O O Sr O", "tags": "10001011111010010011000010101010111011110000100001011100011010100010011012111211221212221212222112122111222112121122222121111112121121222211112211111111111111111", "positions_angstrom": [[10.282, 0.078, 9.963], [2.773, 7.508, 6.059], [5.548, 6.995, 6.863], [3.584, 1.217, 7.804], [2.439, 10.246, 13.741], [3.217, 6.475, 8.569], [0.136, 4.745, 10.451], [2.992, 2.895, 12.467], [4.664, 10.44, 9.875], [6.069, 10.036, 10.661], [8.542, 2.401, 9.158], [2.497, 7.604, 7.658], [1.264, 9.238, 13.317], [8.548, 8.969, 5.901], [0.393, 4.509, 6.637], [1.933, 8.202, 12.164], [6.854, 7.806, 7.375], [10.115, 5.268, 9.0], [3.848, 1.23, 9.389], [6.078, 8.442, 10.767], [9.142, 8.653, 8.471], [6.147, 5.694, 6.101], [2.276, 0.732, 5.671], [8.913, 0.657, 7.438], [1.359, 3.715, 10.436], [10.33, 0.14, 5.294], [0.748, 1.724, 11.995], [8.212, 4.478, 7.345], [10.205, 0.628, 11.483], [4.796, 1.503, 5.521], [9.304, 4.054, 11.121], [2.027, 4.667, 6.591], [2.874, 6.772, 10.133], [8.775, 1.464, 11.65], [6.834, 3.302, 10.735], [0.05, 9.358, 8.891], [5.565, 3.826, 9.632], [0.996, 8.388, 14.666], [6.065, 0.046, 12.201], [6.147, 5.267, 16.324], [6.69, 4.342, 6.802], [7.545, 0.778, 5.177], [4.416, 7.71, 5.906], [2.776, 3.269, 6.181], [8.365, 2.775, 10.726], [5.593, 3.934, 7.944], [2.401, 5.958, 5.623], [9.656, 5.201, 7.453], [9.346, 6.672, 6.842], [7.29, 7.745, 15.177], [8.824, 0.057, 5.906], [2.014, 2.471, 11.3], [1.524, 7.33, 10.848], [0.805, 8.262, 9.774], [1.202, 10.078, 5.999], [2.55, 5.073, 8.079], [4.798, 6.534, 8.223], [0.555, 6.09, 11.258], [2.462, 1.341, 10.209], [6.364, 1.635, 5.934], [5.214, 5.124, 10.442], [6.475, 1.238, 7.517], [7.59, 6.578, 14.045], [3.366, 1.736, 6.288], [7.773, 1.135, 8.5], [0.888, 9.844, 7.589], [4.572, 4.861, 16.304], [8.456, 7.984, 7.167], [6.737, 3.186, 5.689], [4.169, 4.371, 17.847], [7.276, 0.181, 9.707], [1.851, 8.677, 5.405], [4.604, 3.68, 19.666], [4.501, 2.197, 23.397], [4.08, 1.426, 17.13], [8.195, 5.941, 19.54], [0.592, 8.497, 19.597], [2.75, 1.049, 23.821], [3.727, 6.289, 16.377], [9.869, 7.02, 19.801], [2.748, 10.115, 22.293], [6.253, 10.113, 22.292], [8.196, 4.517, 18.118], [4.5, 3.45, 21.815], [3.596, 9.469, 17.886], [6.253, 8.74, 23.762], [9.751, 8.739, 23.773], [8.012, 8.702, 21.81], [1.552, 7.677, 17.397], [2.748, 6.301, 23.822], [6.15, 9.747, 20.089], [4.501, 0.726, 22.006], [9.748, 4.86, 22.298], [8.0, 5.978, 22.002], [6.252, 1.048, 23.82], [2.624, 10.122, 20.109], [7.95, 9.466, 19.085], [4.5, 7.448, 23.394], [2.773, 6.18, 18.287], [0.992, 8.702, 21.81], [8.003, 3.452, 21.813], [9.67, 9.898, 20.278], [4.748, 7.086, 18.726], [9.294, 10.27, 15.526], [1.0, 0.729, 22.004], [2.747, 4.861, 22.3], [4.499, 5.975, 22.007], [1.172, 3.591, 19.568], [5.981, 2.266, 19.138], [6.252, 3.49, 23.768], [2.863, 4.843, 20.157], [8.003, 0.729, 22.002], [0.713, 1.826, 18.63], [2.454, 7.549, 19.805], [0.999, 3.451, 21.818], [2.746, 8.741, 23.762], [6.25, 6.3, 23.82], [8.003, 2.196, 23.395], [6.25, 4.862, 22.297], [2.49, 8.968, 16.116], [4.502, 8.7, 21.81], [3.027, 2.405, 19.586], [9.714, 4.348, 20.173], [9.922, 0.791, 17.01], [6.436, 4.782, 20.175], [8.488, 7.369, 12.95], [8.23, 0.97, 18.376], [8.002, 7.448, 23.393], [1.293, 4.833, 18.094], [9.746, 3.488, 23.771], [6.029, 1.16, 17.423], [2.605, 0.822, 18.412], [0.997, 7.449, 23.394], [6.736, 2.376, 16.073], [9.747, 6.296, 23.822], [9.751, 10.11, 22.295], [9.75, 1.045, 23.823], [0.998, 5.976, 22.006], [4.218, 8.702, 19.688], [9.505, 2.656, 16.32], [4.135, 3.901, 15.104], [7.972, 3.943, 16.213], [2.75, 3.49, 23.773], [1.0, 2.195, 23.4], [8.084, 2.77, 19.683], [5.705, 7.685, 16.728], [9.912, 9.306, 18.0], [6.252, 6.08, 13.254], [4.267, 8.726, 15.308], [9.677, 7.775, 16.18], [7.99, 9.75, 13.653], [4.48, 8.688, 12.897], [1.557, 0.288, 16.622], [6.572, 9.729, 17.396], [7.275, 6.518, 10.973], [10.394, 9.893, 12.564], [5.04, 4.065, 12.797], [8.42, 5.367, 14.839], [7.611, 7.5, 18.47], [2.684, 1.988, 14.852], [4.593, 2.58, 9.855]]}, "structure_after_r2SCAN": {"cell_angstrom": [10.5, 10.5, 29.0], "elements": "O Si Si O O Si Si O O Si O O Si O O O O O Si O O O O O O O O O Si O O Si O O O Si Si O O O Si O O O Si O O Si O O Si Si Si O Si O O O O Si O O Si Si Si O Si Si O O O O Hf Hf O Hf Hf O O O Hf Hf O O O O O O O O O O Hf O O O Hf Hf Hf O O O O O O Hf O Hf O O O O O O O O O Hf Hf Hf O O O Hf O O O Hf O O Hf Hf Hf O O Hf O O Hf O O Hf O Hf Ho Ho O O O Sr Sr Sr O O Sr O Sr O O Sr O", "tags": "10001011111010010011000010101010111011110000100001011100011010100010011012111211221212221212222112122111222112121122222121111112121121222211112211111111111111111", "positions_angstrom": [[10.246, 0.121, 9.886], [2.773, 7.508, 6.059], [5.548, 6.995, 6.863], [3.584, 1.217, 7.804], [2.042, 10.235, 13.786], [3.217, 6.475, 8.569], [0.137, 4.716, 10.433], [2.952, 2.821, 12.35], [4.579, 10.242, 9.688], [5.983, 9.978, 10.52], [8.508, 2.421, 9.143], [2.497, 7.604, 7.658], [0.991, 9.187, 13.207], [8.548, 8.969, 5.901], [0.393, 4.509, 6.637], [1.83, 8.233, 12.105], [6.854, 7.806, 7.375], [10.115, 5.268, 9.0], [3.853, 1.124, 9.365], [6.105, 8.403, 10.603], [9.142, 8.653, 8.471], [6.147, 5.694, 6.101], [2.276, 0.732, 5.671], [8.913, 0.657, 7.438], [1.316, 3.64, 10.329], [10.33, 0.14, 5.294], [0.682, 1.688, 11.928], [8.212, 4.478, 7.345], [10.09, 0.642, 11.41], [4.796, 1.503, 5.521], [9.321, 4.047, 11.126], [2.027, 4.667, 6.591], [2.879, 6.826, 10.122], [8.679, 1.497, 11.591], [6.85, 3.516, 10.667], [0.05, 9.358, 8.891], [5.478, 3.752, 9.622], [0.644, 8.261, 14.464], [5.842, 0.024, 12.027], [5.48, 5.489, 15.91], [6.69, 4.342, 6.802], [7.545, 0.778, 5.177], [4.416, 7.71, 5.906], [2.776, 3.269, 6.181], [8.323, 2.838, 10.696], [5.593, 3.934, 7.944], [2.401, 5.958, 5.623], [9.656, 5.201, 7.453], [9.346, 6.672, 6.842], [6.959, 7.766, 14.925], [8.824, 0.057, 5.906], [1.961, 2.408, 11.208], [1.498, 7.313, 10.816], [0.761, 8.228, 9.747], [1.202, 10.078, 5.999], [2.55, 5.073, 8.079], [4.798, 6.534, 8.223], [0.607, 6.032, 11.247], [2.461, 1.275, 10.158], [6.364, 1.635, 5.934], [4.884, 4.979, 10.385], [6.475, 1.238, 7.517], [7.144, 6.628, 13.758], [3.366, 1.736, 6.288], [7.773, 1.135, 8.5], [0.888, 9.844, 7.589], [3.89, 5.161, 15.974], [8.456, 7.984, 7.167], [6.737, 3.186, 5.689], [3.548, 4.627, 17.507], [7.24, 0.175, 9.675], [1.851, 8.677, 5.405], [4.013, 3.844, 19.286], [3.906, 2.344, 23.012], [3.508, 1.593, 16.745], [7.637, 6.084, 19.185], [0.059, 8.66, 19.23], [2.155, 1.196, 23.436], [3.049, 6.596, 16.089], [9.319, 7.175, 19.383], [2.153, 10.262, 21.908], [5.658, 10.26, 21.907], [7.559, 4.655, 17.746], [3.906, 3.597, 21.43], [3.17, 9.671, 17.544], [5.658, 8.887, 23.377], [9.156, 8.886, 23.388], [7.417, 8.849, 21.425], [0.988, 7.961, 17.24], [2.154, 6.448, 23.437], [5.557, 9.92, 19.705], [3.906, 0.873, 21.621], [9.153, 5.006, 21.913], [7.405, 6.125, 21.617], [5.657, 1.195, 23.435], [2.014, 10.26, 19.718], [7.4, 9.628, 18.74], [3.905, 7.595, 23.008], [2.168, 6.365, 18.029], [0.398, 8.849, 21.425], [7.408, 3.599, 21.428], [9.116, 10.06, 19.898], [4.197, 7.239, 18.398], [8.958, 10.386, 15.134], [0.405, 0.876, 21.619], [2.152, 5.008, 21.915], [3.904, 6.122, 21.622], [0.57, 3.752, 19.186], [5.371, 2.442, 18.712], [5.657, 3.637, 23.383], [2.258, 4.998, 19.788], [7.408, 0.876, 21.616], [0.147, 1.998, 18.234], [1.922, 7.696, 19.554], [0.404, 3.598, 21.432], [2.151, 8.888, 23.376], [5.656, 6.447, 23.435], [7.408, 2.343, 23.01], [5.656, 5.009, 21.912], [2.154, 9.05, 15.825], [3.907, 8.847, 21.425], [2.44, 2.582, 19.189], [9.112, 4.498, 19.78], [9.405, 0.888, 16.691], [5.854, 4.906, 19.795], [8.181, 7.285, 12.706], [7.635, 1.154, 18.03], [7.407, 7.595, 23.008], [0.667, 5.04, 17.746], [9.151, 3.635, 23.386], [5.451, 1.262, 17.049], [2.046, 0.979, 18.062], [0.402, 7.596, 23.009], [6.077, 2.489, 15.644], [9.152, 6.443, 23.437], [9.156, 10.257, 21.91], [9.155, 1.192, 23.438], [0.403, 6.123, 21.621], [3.674, 8.851, 19.342], [8.9, 2.747, 15.965], [3.389, 4.204, 14.808], [7.38, 3.97, 15.877], [2.155, 3.638, 23.388], [0.405, 2.342, 23.014], [7.442, 2.956, 19.309], [5.306, 7.801, 16.461], [9.26, 9.465, 17.638], [5.75, 6.369, 12.937], [3.966, 8.832, 15.041], [9.296, 7.829, 15.958], [7.738, 9.7, 13.331], [4.369, 8.519, 12.7], [1.02, 0.347, 16.36], [6.094, 9.864, 17.012], [7.041, 6.392, 10.754], [10.183, 9.837, 12.389], [4.857, 4.12, 12.88], [7.743, 5.208, 14.36], [7.028, 7.643, 18.144], [2.193, 2.103, 14.628], [4.784, 2.338, 9.848]]}, "notes_on_the_results": {"known_limit": "Where our DFT code holds a lanthanide's 4f shell in the core, it uses pslibrary's PAW files with an added f projector. That projector was set by agreement with VASP, so a repeat in VASP isn't wholly independent. "}, "run_times": ["melt and quench of 2 cells with the learned potential PET-MAD, 64 runs (161 atoms): 2,515 to 6,656 s each on 4 vCPUs (AMD EPYC, Intel Xeon).", "r²SCAN relaxation in our DFT code, 128 runs (161 atoms): 128 to 1,848 s each on 16 vCPUs (AMD EPYC, Intel Xeon).", "HSE06 single point in our DFT code, 4 runs (161 atoms): 502 to 836 s each on 16 vCPUs (AMD EPYC, Intel Xeon)."]}